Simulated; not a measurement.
{"material": "amorphous SiO₂/largely crystalline HfO₂ with an oxide layer of 50% Tb and 50% Ti", "family": "dipole layers between amorphous silica and largely crystalline hafnia", "design": {"dopant": "Tb", "codopant": "Ti", "share": 50}, "added_cations_1e14_per_cm2": {"Tb": 3.63, "Ti": 3.63}, "method": "Learned potentials made this structure. NEP89 quenched the two films, and PET-MAD relaxed them, and then, with every mass set to 25 u, melted the middle of the stack at 5000 K, held it at 3200 K for 4.5 ps, cooled it to 1400 K in 9 ps and then to 100 K, and relaxed it. r²SCAN in our DFT code at 500 eV (PAW, Γ point, dipole correction) then relaxed it for up to 12 steps, towards 0.12 eV/Å. Atoms tagged 0 stayed where the potentials put them, and those tagged 2 moved as one body. The undoped stacks' and crystalline oxides' values were calculated beforehand in our DFT code, with the same PAW files. A threshold shift is the vacuum step of a blank, which is the same stack with a layer of HfO₂, less this stack's. The learned potential is poor for open 4f shells, so it melted Y in place of Tb, and only the DFT relaxation tells the two apart. There Tb is trivalent, with its 4f electrons held in the core, so their levels are left out of the gap.", "check_against_measurements": "This method missed its check: for six elements, differences between mean shifts were 0.32 V off, where 0.25 was allowed and predicting no change gives 0.44. That supports a large change's direction, and not its size. The other quantities are unchecked. No measured shift was compared for Tb. Measured with Ti alone, in other stacks: about +0.25 V for 1 nm of its oxide (Maeng et al., Applied Physics Letters 96, 082905, 2010).", "limits": "There is no silicon channel, gate metal or fixed charge, and the layer was put at the interface by hand. The potentials have no explicit long-range electrostatics. PET-MAD's energies favour large dipoles more than r²SCAN's do, so it probably exaggerates differences between layers. The slab's free faces can set its gap. The melt's height is fixed by an assumed volume for each oxide, which the added thickness mostly repeats.", "note": "This is one small glass. Its step scatters from glass to glass by 0.6 to 1.2 V, depending on the layer, so only the mean of many is a prediction. A state's shares are as our DFT code divides it among the atoms, and another division would give other shares.", "caution": "Some of these results are doubtful; see the notes after them.", "zero_of_the_shifts": "The blank only adds HfO₂ to HfO₂, which should shift nothing, yet its vacuum step lies 0.26 ± 0.05 V from that of the stack with no layer, for an unknown cause. So the zero of these shifts is unsure by about that much, and those from the blank were mostly more negative than the measured ones. This layer's mean shift is negative from the blank and positive from the stack with no layer, so the calculation doesn't show which way it moves a threshold.", "threshold_shift_of_all_cells_V": {"mean": -0.234, "standard_error": 0.068, "cells": 128, "mean_from_the_stack_with_no_layer": 0.031}, "r2SCAN": {"vacuum_step_hafnia_less_silica_eV": -1.365, "slab_gap_eV": 3.065, "highest_filled_state_shares": {"O": 0.94, "Si": 0.0, "Hf": 0.06, "Tb": 0.0, "Ti": 0.0}, "lowest_empty_state_shares": {"O": 0.24, "Si": 0.02, "Hf": 0.01, "Tb": 0.01, "Ti": 0.72}, "threshold_shift_V": 0.027, "largest_force_left_eV_per_angstrom": 0.069, "dopants": {"Tb": {"effective_coordination_number": 6.02, "oxygen_bond_angstrom": 2.334, "share_of_its_oxygens_on_Si": 0.37, "share_of_its_oxygens_on_Hf": 0.42}, "Ti": {"effective_coordination_number": 4.73, "oxygen_bond_angstrom": 1.894, "share_of_its_oxygens_on_Si": 0.29, "share_of_its_oxygens_on_Hf": 0.53}}, "Si_O_Si_bridges": 44, "oxygens_on_one_Si": 9, "O_O_bonds": 0}, "structure_from_the_learned_potentials": {"cell_angstrom": [10.5, 10.5, 29.0], "elements": "O Si O O O O Si O O O Si O O O Si O O Si O Si O Si O O O Si O Si Si O Si Si O O O O Si O O O O O Si O O O O O Si Si Si Si O O O O O O O O Si O O Si Si Si O O Si O Si O Hf O O O Hf Hf Hf O O O Hf Hf O O O Hf Hf O O Hf O O O O Hf O O Hf Hf Hf O O O O O O Hf O Hf O O O O O Hf O Hf Hf O Hf O Hf O O O O O O Hf O Hf O O O O O Hf Hf O O O O O Tb O O O O O O O O Tb O O O Ti Tb Ti Ti Tb O O Ti", "tags": "1010111101100101101110101000101111011100001000010010101001000001011011002222222111221221121211111221122211222111212121212121212122112212121112111111111111111111111111", "positions_angstrom": [[5.762, 1.962, 13.0], [9.276, 6.598, 8.946], [9.129, 0.544, 12.322], [2.996, 5.014, 5.229], [7.098, 2.559, 10.906], [8.46, 8.425, 12.204], [9.501, 4.122, 12.936], [8.024, 3.409, 13.241], [1.563, 6.036, 6.96], [8.544, 6.39, 10.351], [0.032, 1.349, 12.388], [9.256, 2.443, 7.514], [2.486, 1.594, 8.953], [7.096, 10.078, 13.742], [8.118, 1.306, 7.402], [6.983, 10.36, 11.061], [3.754, 5.871, 12.092], [5.619, 5.34, 8.5], [2.927, 0.095, 11.513], [3.426, 0.58, 10.009], [10.5, 2.717, 13.28], [3.418, 9.474, 7.483], [3.426, 0.727, 14.099], [8.483, 7.932, 8.428], [0.688, 6.205, 16.046], [4.455, 5.193, 5.932], [5.246, 6.572, 5.57], [1.819, 4.564, 6.296], [6.965, 0.276, 15.226], [4.248, 5.209, 7.59], [2.524, 10.237, 13.113], [0.664, 3.41, 10.456], [1.327, 5.42, 13.227], [9.934, 4.137, 11.304], [0.328, 7.123, 8.892], [6.375, 6.878, 11.852], [7.9, 9.986, 12.345], [2.046, 4.082, 11.012], [0.644, 3.569, 8.801], [4.739, 2.2, 7.646], [10.146, 8.079, 6.518], [4.772, 8.794, 6.907], [8.009, 6.901, 11.777], [6.522, 4.073, 7.981], [7.016, 1.912, 6.368], [3.622, 9.763, 9.086], [6.17, 6.789, 8.028], [4.916, 1.232, 10.192], [5.922, 2.996, 6.89], [5.887, 7.631, 6.654], [6.54, 1.191, 10.218], [8.675, 8.676, 7.002], [0.985, 0.318, 13.2], [8.685, 10.321, 7.051], [0.53, 1.823, 10.907], [0.257, 4.085, 6.193], [2.465, 3.141, 6.818], [8.802, 5.892, 12.786], [2.119, 8.528, 7.336], [7.323, 1.287, 8.817], [10.026, 3.853, 7.647], [3.101, 0.407, 6.75], [5.366, 3.873, 5.63], [5.283, 5.692, 11.594], [0.922, 7.451, 7.399], [6.707, 3.086, 12.363], [5.863, 4.439, 12.373], [9.201, 5.213, 8.047], [2.57, 4.764, 12.408], [5.272, 5.331, 10.034], [3.167, 1.871, 7.498], [7.318, 8.254, 6.164], [9.821, 2.511, 22.241], [8.466, 9.515, 23.702], [3.216, 6.011, 23.712], [8.466, 6.011, 23.703], [9.834, 6.01, 22.235], [7.164, 4.258, 23.341], [9.834, 9.512, 22.233], [9.43, 7.629, 17.952], [5.581, 1.104, 15.485], [0.324, 2.354, 16.272], [1.919, 7.761, 23.342], [7.171, 7.762, 23.333], [4.317, 5.848, 20.105], [8.408, 0.775, 21.752], [6.016, 2.513, 23.77], [0.202, 2.746, 18.266], [8.308, 7.804, 19.674], [3.158, 4.254, 21.761], [6.796, 4.158, 17.919], [1.911, 0.763, 23.349], [9.461, 9.51, 20.162], [4.39, 9.646, 20.039], [7.088, 6.008, 19.862], [9.742, 4.596, 14.554], [5.636, 9.5, 18.16], [0.764, 2.511, 23.771], [5.687, 4.259, 21.957], [5.638, 2.503, 18.591], [2.863, 4.305, 19.62], [4.582, 6.012, 22.239], [0.438, 4.259, 21.958], [6.026, 6.016, 23.761], [3.438, 2.681, 15.885], [4.312, 2.555, 20.12], [3.17, 7.763, 21.757], [5.686, 0.765, 21.957], [4.569, 2.513, 22.248], [1.803, 2.379, 19.487], [2.939, 0.673, 19.72], [1.822, 9.606, 19.626], [6.027, 9.51, 23.763], [8.338, 1.14, 15.474], [5.696, 7.763, 21.945], [1.797, 6.066, 19.796], [7.164, 0.764, 23.34], [9.581, 2.594, 20.012], [4.581, 9.513, 22.241], [10.15, 0.422, 16.153], [3.207, 2.514, 23.73], [2.846, 7.891, 19.614], [8.408, 4.252, 21.753], [8.214, 4.311, 19.617], [0.774, 6.015, 23.766], [7.039, 9.47, 19.707], [3.215, 9.514, 23.713], [4.277, 4.243, 18.086], [0.438, 0.766, 21.958], [3.156, 0.775, 21.762], [5.592, 6.07, 18.504], [9.624, 5.996, 20.014], [1.913, 4.258, 23.348], [8.458, 2.513, 23.721], [6.967, 9.509, 16.308], [0.448, 7.762, 21.948], [1.502, 4.346, 17.952], [8.421, 7.764, 21.748], [8.257, 0.658, 19.634], [0.476, 6.175, 18.136], [9.673, 0.802, 18.041], [0.774, 9.509, 23.764], [6.919, 7.713, 17.987], [4.436, 7.762, 18.373], [7.077, 2.57, 19.957], [1.397, 4.002, 15.14], [5.344, 6.075, 16.474], [1.885, 7.599, 17.805], [4.108, 0.92, 18.013], [3.09, 5.463, 15.414], [9.604, 8.946, 15.574], [4.224, 9.41, 16.396], [1.735, 0.058, 16.302], [3.167, 3.546, 13.369], [2.926, 7.673, 15.867], [6.708, 0.855, 18.181], [9.388, 4.322, 17.877], [8.182, 6.54, 15.566], [4.489, 2.378, 14.242], [7.844, 4.33, 15.785], [4.42, 4.563, 16.153], [3.456, 0.54, 16.167], [10.176, 6.855, 14.328], [5.719, 3.762, 15.083], [2.518, 8.778, 13.819], [8.243, 8.032, 16.532]]}, "structure_after_r2SCAN": {"cell_angstrom": [10.5, 10.5, 29.0], "elements": "O Si O O O O Si O O O Si O O O Si O O Si O Si O Si O O O Si O Si Si O Si Si O O O O Si O O O O O Si O O O O O Si Si Si Si O O O O O O O O Si O O Si Si Si O O Si O Si O Hf O O O Hf Hf Hf O O O Hf Hf O O O Hf Hf O O Hf O O O O Hf O O Hf Hf Hf O O O O O O Hf O Hf O O O O O Hf O Hf Hf O Hf O Hf O O O O O O Hf O Hf O O O O O Hf Hf O O O O O Tb O O O O O O O O Tb O O O Ti Tb Ti Ti Tb O O Ti", "tags": "1010111101100101101110101000101111011100001000010010101001000001011011002222222111221221121211111221122211222111212121212121212122112212121112111111111111111111111111", "positions_angstrom": [[5.863, 2.053, 12.869], [9.276, 6.598, 8.946], [9.241, 0.618, 12.197], [2.996, 5.014, 5.229], [7.144, 2.668, 10.822], [8.578, 8.519, 12.086], [9.599, 4.257, 12.903], [8.11, 3.556, 13.177], [1.563, 6.036, 6.96], [8.519, 6.386, 10.326], [0.092, 1.485, 12.372], [9.256, 2.443, 7.514], [2.486, 1.594, 8.953], [7.23, 10.162, 13.646], [8.118, 1.306, 7.402], [7.026, 10.437, 11.024], [3.843, 6.034, 12.033], [5.619, 5.34, 8.5], [2.882, 0.163, 11.468], [3.437, 0.605, 9.985], [10.522, 2.84, 13.25], [3.418, 9.474, 7.483], [3.564, 0.812, 13.982], [8.483, 7.932, 8.428], [0.947, 6.443, 15.882], [4.455, 5.193, 5.932], [5.246, 6.572, 5.57], [1.819, 4.564, 6.296], [7.167, 0.419, 15.097], [4.248, 5.209, 7.59], [2.549, 10.371, 13.072], [0.745, 3.518, 10.442], [1.472, 5.609, 13.132], [10.048, 4.286, 11.28], [0.328, 7.123, 8.892], [6.425, 7.032, 11.809], [8.008, 10.071, 12.246], [2.143, 4.226, 10.916], [0.644, 3.569, 8.801], [4.739, 2.2, 7.646], [10.146, 8.079, 6.518], [4.772, 8.794, 6.907], [8.059, 6.999, 11.735], [6.522, 4.073, 7.981], [7.016, 1.912, 6.368], [3.622, 9.763, 9.086], [6.17, 6.789, 8.028], [4.922, 1.266, 10.189], [5.922, 2.996, 6.89], [5.887, 7.631, 6.654], [6.548, 1.268, 10.214], [8.675, 8.676, 7.002], [1.042, 0.528, 13.289], [8.685, 10.321, 7.051], [0.649, 1.946, 10.919], [0.257, 4.085, 6.193], [2.465, 3.141, 6.818], [8.861, 6.016, 12.746], [2.119, 8.528, 7.336], [7.323, 1.287, 8.817], [10.026, 3.853, 7.647], [3.101, 0.407, 6.75], [5.366, 3.873, 5.63], [5.364, 5.825, 11.556], [0.922, 7.451, 7.399], [6.802, 3.214, 12.29], [5.977, 4.58, 12.325], [9.201, 5.213, 8.047], [2.672, 4.917, 12.303], [5.302, 5.363, 10.03], [3.167, 1.871, 7.498], [7.318, 8.254, 6.164], [10.192, 2.638, 22.048], [8.837, 9.642, 23.508], [3.586, 6.137, 23.518], [8.837, 6.137, 23.51], [10.205, 6.136, 22.041], [7.535, 4.385, 23.147], [10.204, 9.639, 22.039], [9.701, 7.726, 17.769], [5.765, 1.216, 15.354], [0.691, 2.497, 16.086], [2.29, 7.887, 23.148], [7.542, 7.888, 23.139], [4.677, 5.981, 19.916], [8.778, 0.902, 21.558], [6.387, 2.64, 23.576], [0.543, 2.878, 18.072], [8.626, 7.944, 19.494], [3.528, 4.38, 21.567], [7.194, 4.195, 17.8], [2.282, 0.89, 23.155], [9.803, 9.638, 19.955], [4.735, 9.724, 19.81], [7.44, 6.113, 19.662], [9.91, 4.795, 14.472], [5.944, 9.577, 17.999], [1.134, 2.638, 23.577], [6.057, 4.385, 21.763], [6.005, 2.602, 18.434], [3.219, 4.428, 19.426], [4.952, 6.138, 22.045], [0.809, 4.385, 21.765], [6.397, 6.143, 23.568], [3.66, 2.869, 15.754], [4.661, 2.681, 19.941], [3.541, 7.89, 21.564], [6.056, 0.892, 21.763], [4.94, 2.639, 22.054], [2.154, 2.516, 19.272], [3.263, 0.802, 19.55], [2.18, 9.729, 19.548], [6.398, 9.636, 23.569], [8.569, 1.241, 15.28], [6.067, 7.889, 21.751], [2.144, 6.15, 19.632], [7.535, 0.89, 23.146], [9.942, 2.706, 19.828], [4.952, 9.639, 22.047], [10.442, 0.633, 15.89], [3.578, 2.641, 23.536], [3.188, 7.992, 19.435], [8.779, 4.379, 21.559], [8.569, 4.405, 19.447], [1.145, 6.141, 23.572], [7.374, 9.594, 19.531], [3.586, 9.641, 23.519], [4.638, 4.38, 17.908], [0.808, 0.892, 21.764], [3.527, 0.901, 21.568], [5.96, 6.178, 18.306], [9.98, 6.143, 19.848], [2.284, 4.385, 23.154], [8.829, 2.64, 23.527], [7.217, 9.652, 16.17], [0.819, 7.888, 21.755], [1.86, 4.499, 17.708], [8.792, 7.89, 21.554], [8.605, 0.78, 19.434], [0.747, 6.282, 18.03], [9.964, 0.974, 17.802], [1.144, 9.635, 23.57], [7.196, 7.849, 17.83], [4.694, 7.789, 18.071], [7.426, 2.654, 19.817], [1.608, 4.318, 15.124], [6.028, 5.896, 16.264], [2.05, 7.804, 17.758], [4.404, 1.066, 17.844], [3.441, 5.779, 15.381], [9.908, 9.137, 15.403], [4.48, 9.522, 16.235], [2.017, 0.081, 16.152], [3.264, 3.71, 13.273], [2.911, 7.966, 15.762], [7.018, 0.951, 18.014], [9.793, 4.493, 17.768], [8.449, 6.838, 15.342], [4.582, 2.508, 14.085], [7.856, 4.664, 15.566], [4.668, 4.666, 15.988], [3.742, 0.642, 16.06], [10.4, 7.074, 14.111], [5.855, 3.812, 14.845], [2.449, 8.887, 13.694], [8.559, 8.252, 16.362]]}, "notes_on_the_results": {"known_limit": "Where our DFT code holds a lanthanide's 4f shell in the core, it uses pslibrary's PAW files with an added f projector. That projector was set by agreement with VASP, so a repeat in VASP isn't wholly independent. "}, "run_times": ["melt and quench of 2 cells with the learned potential PET-MAD, 64 runs (166 atoms): 2,041 to 7,983 s each on 4 vCPUs (AMD EPYC, Intel Xeon).", "r²SCAN relaxation in our DFT code, 128 runs (166 atoms): 125 to 1,268 s each on 16 vCPUs (AMD EPYC, Intel Xeon).", "HSE06 single point in our DFT code, 4 runs (166 atoms): 578 to 921 s each on 16 vCPUs (AMD EPYC, Intel Xeon)."]}